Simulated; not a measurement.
{"material": "LaZn₅ on 6H-SiC(000-1)", "family": "contacts to silicon carbide", "design": {"semiconductor": "6H-SiC", "face": "(000-1)", "contact": "LaZn5"}, "name": "LaZn₅ on 6H-SiC(000-1)", "semiconductor": "6H-SiC", "semiconductor_face": "(000-1)", "contact": "LaZn5", "contact_structure": "relaxed from COD 2233312", "contact_space_group": "P6/mmm", "spin": "none, so any magnetic order is left out", "terminating_element": null, "segregated_element": null, "method": "Periodic cells of alternating semiconductor and contact, each with two interfaces and its own orientation of the contact, which takes the strain. The learned potential PET-MAD chose each cell's endings and arrangement. Our DFT code then relaxed all but the semiconductor's middle in r²SCAN (PAW, 480 eV). A barrier joins r²SCAN's Fermi level to the bulk's HSE06 band edges through the electrostatic potential in that middle, with spin–orbit coupling in the valence edge. It is the named face's, and the interface energy is the mean of that face's and the opposite one's. The interface energy is against the bulk semiconductor and the strained contact, whose strain energy is the learned potential's, at the chemical potentials given, which are in the middle of any range that is left free, and against the pure element for any added atoms. That with no reservoir has each cell at the potentials that favour it least, of those that the two crystals allow. A relaxation has settled once its forces are under 0.12 eV/Å and the next step promises under 0.03 eV, or once they are under 0.35 eV/Å and two steps have gained under 0.03 eV.", "check_against_measurements": {"summary": "This method failed its comparison with measurements on such contacts. Against 8 published barriers of cleanly laid or reacted contacts on bare 6H-SiC, it was 0.39 eV off (root mean square), and 0.18 eV too high on average. Seven more, on oxygen-covered 3C-SiC, were 0.71 eV too low. Over all 15, the difference between two contacts was 0.51 eV off, which is worse than the 0.41 eV of predicting none, and had the right sign in only 12 of 23 pairs that differ by 0.2 eV or more. Most compounds, and interface energies, are unchecked. The calculated gaps are 0.11 to 0.14 eV under the measured ones in Hara's thesis (Kyoto University). So these values are this method's, and aren't known to be a real contact's.", "properties": {}}, "notes": ["on this polar face the barrier is rough, as the potential's slope in the semiconductor's middle is followed in a straight line to the face", "every interface is clean and at 0 K; the search lets the outer 3 to 4 Å of each crystal mix, which for a reactive metal can take up most or all of the contact, as that may be only 11 Å thick", "the search is short and can miss the lowest arrangement, and the barriers have no image lowering or band bending", "the k-mesh is shifted to leave out the zone's centre, so states at a band's very edge aren't sampled; a negative barrier means that the Fermi level lies in the band, and its size is rough", "VASP supplied the band edges' small steps from the k-mesh to the true extrema, and the spin–orbit shift", "the search could add or remove outer atoms, so the element that meets the contact needn't be the one that usually ends this face"], "electron_barrier_eV": 2.1, "hole_barrier_eV": 0.81, "hse06_band_gap_eV": 2.91, "interface_energy_J_per_m2": 1.69, "interface_energy_with_no_reservoir_J_per_m2": 1.94, "values_are": "means over the cells", "cells_without_a_result": 0, "barrier_standard_error_eV": 0.26, "barrier_standard_error_is": "from these cells' scatter", "chemical_potentials_against_the_elements_eV": {"Si": -0.36, "C": -0.36, "La": -1.05, "Zn": -0.21}, "cells": [{"contact_face": "(10-10)", "contact_strains_percent": [-1.8, -2.4], "area_angstrom2": 65.6, "formula": "C72La12Si72Zn48", "electron_barrier_eV": 1.84, "hole_barrier_eV": 1.07, "interface_energy_J_per_m2": 1.62, "rough_electron_barrier_at_the_opposite_face_eV": 1.03, "k_mesh": [6, 2, 1], "largest_force_eV_per_angstrom": 0.069, "relaxation_settled": true, "thickest_mixed_layer_angstrom": 0.0, "contact_atoms": 60, "contact_atoms_over_3.6_angstrom_from_the_semiconductors": 48, "structure_from_the_learned_potential": {"lattice_angstrom": [[4.615, 2.664, 0.0], [-6.153, 10.658, 0.0], [-1.613, 0.24, 39.622]], "species": ["Zn", "Zn", "Zn", "Zn", "Zn", "Zn", "Zn", "Zn", "Zn", "Zn", "Zn", "Zn", "La", "La", "La", "Zn", "Zn", "Zn", "Si", "Si", "Si", "Si", "Si", "Si", "Si", "Si", "C", "C", "C", "C", "C", "C", "C", "C", "Si", "Si", "Si", "Si", "Si", "Si", "Si", "Si", "C", "C", "C", "C", "C", "C", "C", "C", "Si", "Si", "Si", "Si", "Si", "Si", "Si", "Si", "C", "C", "C", "C", "C", "C", "C", "C", "Si", "Si", "Si", "Si", "Si", "Si", "Si", "Si", "C", "C", "C", "C", "C", "C", "C", "C", "Si", "Si", "Si", "Si", "Si", "Si", "Si", "Si", "C", "C", "C", "C", "C", "C", "C", "C", "Si", "Si", "Si", "Si", "Si", "Si", "Si", "Si", "C", "C", "C", "C", "C", "C", "C", "C", "Si", "Si", "Si", "Si", "Si", "Si", "Si", "Si", "C", "C", "C", "C", "C", "C", "C", "C", "Si", "Si", "Si", "Si", "Si", "Si", "Si", "Si", "C", "C", "C", "C", "C", "C", "C", "C", "Si", "Si", "Si", "Si", "Si", "Si", "Si", "Si", "C", "C", "C", "C", "C", "C", "C", "C", "Zn", "Zn", "La", "Zn", "La", "La", "Zn", "Zn", "Zn", "Zn", "Zn", "Zn", "Zn", "Zn", "Zn", "Zn", "Zn", "Zn", "La", "La", "La", "Zn", "Zn", "Zn", "Zn", "Zn", "Zn", "Zn", "Zn", "Zn", "Zn", "Zn", "Zn", "Zn", "Zn", "Zn", "La", "La", "La", "Zn", "Zn", "Zn"], "cartesian_positions_angstrom": [[1.803, 6.377, -16.061], [-0.271, 9.92, -16.03], [3.838, 2.808, -16.033], [-0.396, 7.455, -15.28], [1.638, 3.93, -15.282], [-0.643, 2.585, -15.266], [-2.702, 6.154, -15.268], [-4.734, 9.704, -15.232], [-2.409, 11.048, -15.195], [-2.527, 8.614, -14.476], [1.573, 1.502, -14.478], [-0.589, 4.995, -14.453], [1.696, 6.313, -12.912], [-0.162, 9.86, -12.878], [3.833, 2.926, -12.881], [-3.522, 10.405, -12.701], [-1.565, 6.849, -12.672], [0.526, 3.207, -12.671], [1.532, 4.376, -10.46], [-0.061, 7.136, -10.461], [-4.632, 9.762, -10.412], [-3.013, 7.106, -10.388], [0.031, 1.834, -10.388], [-1.48, 4.478, -10.378], [-3.095, 12.346, -10.339], [-1.625, 9.8, -10.337], [1.536, 6.219, -9.886], [-0.01, 8.912, -9.829], [3.096, 3.532, -9.829], [1.51, 0.872, -9.727], [-3.106, 8.87, -9.728], [-1.539, 11.548, -9.71], [0.016, 3.572, -9.702], [-1.516, 6.226, -9.702], [1.538, 6.218, -7.927], [3.084, 3.547, -7.896], [-0.002, 8.894, -7.895], [-4.623, 11.541, -7.85], [-3.087, 8.879, -7.85], [0.01, 3.561, -7.843], [-1.527, 6.224, -7.843], [-1.538, 11.547, -7.836], [1.535, 7.989, -7.281], [3.07, 5.33, -7.281], [1.55, 2.666, -7.254], [-1.532, 8.004, -7.254], [0.016, 5.339, -7.249], [-3.08, 10.656, -7.238], [4.608, 2.669, -7.237], [-0.001, 10.651, -7.235], [-4.614, 7.989, -5.342], [-3.078, 10.657, -5.343], [-3.077, 5.326, -5.364], [-1.534, 7.998, -5.351], [-1.542, 2.665, -5.363], [0.009, 5.334, -5.351], [-0.004, 0.003, -5.343], [1.544, 2.666, -5.352], [-1.539, 11.546, -4.718], [1.537, 0.89, -4.72], [0.004, 8.878, -4.721], [-3.076, 8.88, -4.72], [1.543, 6.22, -4.724], [-1.538, 6.217, -4.731], [3.076, 3.557, -4.721], [-0.0, 3.552, -4.731], [-1.538, 11.546, -2.831], [1.538, 0.888, -2.831], [0.0, 8.882, -2.831], [-3.077, 8.882, -2.831], [1.538, 6.217, -2.831], [-1.538, 6.217, -2.831], [3.077, 3.553, -2.831], [0.0, 3.553, -2.831], [-3.077, 12.434, -2.204], [0.0, 1.776, -2.204], [-1.538, 9.77, -2.204], [-4.615, 9.77, -2.204], [0.0, 7.105, -2.204], [-3.077, 7.105, -2.204], [1.538, 4.441, -2.204], [-1.538, 4.441, -2.204], [-3.077, 12.434, -0.317], [0.0, 1.776, -0.317], [-1.538, 9.77, -0.317], [-4.615, 9.77, -0.317], [0.0, 7.105, -0.317], [-3.077, 7.105, -0.317], [1.538, 4.441, -0.317], [-1.538, 4.441, -0.317], [-4.615, 7.993, 0.307], [-3.077, 10.658, 0.307], [-3.077, 5.329, 0.307], [-1.538, 7.993, 0.307], [-1.538, 2.664, 0.307], [0.0, 5.329, 0.307], [0.0, 0.0, 0.307], [1.538, 2.664, 0.307], [-4.615, 7.993, 2.2], [-3.077, 10.658, 2.2], [-3.077, 5.329, 2.2], [-1.538, 7.993, 2.2], [-1.538, 2.664, 2.2], [0.0, 5.329, 2.2], [0.0, 0.0, 2.2], [1.538, 2.664, 2.2], [-3.077, 12.434, 2.831], [0.0, 1.776, 2.831], [-1.538, 9.77, 2.831], [-4.615, 9.77, 2.831], [0.0, 7.105, 2.831], [-3.077, 7.105, 2.831], [1.538, 4.441, 2.831], [-1.538, 4.441, 2.831], [-3.078, 12.437, 4.727], [-0.001, 1.774, 4.728], [-1.543, 9.77, 4.72], [-4.616, 9.771, 4.724], [-0.002, 7.098, 4.72], [-3.077, 7.104, 4.721], [1.542, 4.436, 4.727], [-1.536, 4.436, 4.724], [-1.541, 11.548, 5.344], [1.538, 0.891, 5.353], [-0.004, 8.878, 5.33], [-3.081, 8.88, 5.345], [1.54, 6.212, 5.345], [-1.541, 6.211, 5.345], [3.078, 3.552, 5.366], [0.004, 3.548, 5.353], [-0.021, 8.866, 7.212], [1.539, 6.205, 7.236], [-1.545, 11.548, 7.236], [0.013, 3.55, 7.251], [1.545, 0.895, 7.251], [-1.541, 6.212, 7.243], [-3.08, 8.878, 7.243], [3.086, 3.555, 7.274], [-0.018, 10.638, 7.834], [1.515, 7.983, 7.834], [-1.542, 7.988, 7.839], [-3.078, 10.66, 7.848], [0.003, 5.322, 7.849], [-6.132, 10.659, 7.874], [-1.524, 2.678, 7.874], [1.543, 2.663, 7.902], [-0.029, 10.609, 9.723], [1.486, 7.987, 9.724], [-3.063, 10.624, 9.754], [-0.019, 5.351, 9.755], [-1.583, 7.963, 9.767], [-1.529, 2.69, 9.789], [-6.124, 10.646, 9.79], [1.599, 2.695, 9.832], [-1.575, 6.201, 10.296], [-3.105, 8.852, 10.294], [3.133, 3.581, 10.381], [1.535, 6.198, 10.395], [-1.552, 11.545, 10.395], [-0.038, 8.856, 10.426], [-4.556, 11.535, 10.472], [0.024, 3.602, 10.474], [-2.924, 11.891, 12.159], [1.158, 4.83, 12.157], [-0.057, 1.736, 12.383], [-0.698, 8.471, 12.395], [-4.323, 8.932, 12.435], [-2.11, 5.102, 12.434], [2.25, 3.07, 14.016], [0.132, 6.573, 14.072], [-1.931, 10.141, 14.072], [-2.047, 7.694, 14.708], [0.056, 4.147, 14.831], [-4.068, 11.287, 14.83], [0.297, 9.047, 14.835], [2.342, 5.481, 14.858], [-1.771, 12.602, 14.855], [-0.088, 1.72, 15.619], [-4.175, 8.834, 15.618], [-2.122, 5.282, 15.618], [2.222, 3.048, 17.214], [0.178, 6.61, 17.208], [-1.87, 10.159, 17.206], [-5.216, 10.604, 17.243], [-1.11, 3.493, 17.244], [-3.173, 7.043, 17.221], [-0.085, 1.719, 18.842], [-2.134, 5.276, 18.826], [-4.181, 8.828, 18.827], [-1.749, 12.597, 19.594], [2.353, 5.495, 19.596], [0.302, 9.05, 19.594], [-4.054, 11.27, 19.602], [0.049, 4.166, 19.596], [-2.002, 7.718, 19.584], [2.229, 3.053, 20.374], [0.179, 6.612, 20.366], [-1.879, 10.159, 20.365], [-0.075, 1.714, 21.984], [-2.122, 5.28, 21.979], [-4.186, 8.829, 21.981], [-2.895, 11.936, 21.972], [1.198, 4.824, 21.959], [-0.858, 8.387, 21.957]]}, "structure_relaxed_in_r2scan": {"lattice_angstrom": [[4.615, 2.664, 0.0], [-6.153, 10.658, 0.0], [-1.606, 0.248, 39.742]], "species": ["Zn", "Zn", "Zn", "Zn", "Zn", "Zn", "Zn", "Zn", "Zn", "Zn", "Zn", "Zn", "La", "La", "La", "Zn", "Zn", "Zn", "Si", "Si", "Si", "Si", "Si", "Si", "Si", "Si", "C", "C", "C", "C", "C", "C", "C", "C", "Si", "Si", "Si", "Si", "Si", "Si", "Si", "Si", "C", "C", "C", "C", "C", "C", "C", "C", "Si", "Si", "Si", "Si", "Si", "Si", "Si", "Si", "C", "C", "C", "C", "C", "C", "C", "C", "Si", "Si", "Si", "Si", "Si", "Si", "Si", "Si", "C", "C", "C", "C", "C", "C", "C", "C", "Si", "Si", "Si", "Si", "Si", "Si", "Si", "Si", "C", "C", "C", "C", "C", "C", "C", "C", "Si", "Si", "Si", "Si", "Si", "Si", "Si", "Si", "C", "C", "C", "C", "C", "C", "C", "C", "Si", "Si", "Si", "Si", "Si", "Si", "Si", "Si", "C", "C", "C", "C", "C", "C", "C", "C", "Si", "Si", "Si", "Si", "Si", "Si", "Si", "Si", "C", "C", "C", "C", "C", "C", "C", "C", "Si", "Si", "Si", "Si", "Si", "Si", "Si", "Si", "C", "C", "C", "C", "C", "C", "C", "C", "Zn", "Zn", "La", "Zn", "La", "La", "Zn", "Zn", "Zn", "Zn", "Zn", "Zn", "Zn", "Zn", "Zn", "Zn", "Zn", "Zn", "La", "La", "La", "Zn", "Zn", "Zn", "Zn", "Zn", "Zn", "Zn", "Zn", "Zn", "Zn", "Zn", "Zn", "Zn", "Zn", "Zn", "La", "La", "La", "Zn", "Zn", "Zn"], "cartesian_positions_angstrom": [[1.753, 6.346, -16.065], [-0.268, 9.927, -16.031], [3.846, 2.802, -16.034], [-0.401, 7.464, -15.249], [1.642, 3.919, -15.25], [-0.655, 2.585, -15.277], [-2.709, 6.141, -15.277], [-4.699, 9.721, -15.302], [-2.399, 11.052, -15.229], [-2.528, 8.642, -14.491], [1.602, 1.485, -14.486], [-0.591, 4.994, -14.515], [1.719, 6.324, -12.877], [-0.134, 9.868, -12.852], [3.857, 2.945, -12.857], [-3.437, 10.45, -12.608], [-1.569, 6.834, -12.667], [0.52, 3.22, -12.669], [1.533, 4.369, -10.459], [-0.066, 7.139, -10.458], [-4.642, 9.757, -10.424], [-3.005, 7.091, -10.385], [0.022, 1.847, -10.386], [-1.47, 4.482, -10.403], [-3.106, 12.32, -10.367], [-1.656, 9.804, -10.367], [1.539, 6.219, -9.9], [-0.021, 8.919, -9.841], [3.098, 3.519, -9.84], [1.498, 0.872, -9.724], [-3.114, 8.857, -9.723], [-1.55, 11.54, -9.697], [0.012, 3.573, -9.695], [-1.516, 6.22, -9.694], [1.538, 6.218, -7.933], [3.09, 3.537, -7.903], [-0.007, 8.902, -7.903], [-4.626, 11.541, -7.848], [-3.087, 8.876, -7.848], [0.01, 3.561, -7.842], [-1.528, 6.223, -7.842], [-1.537, 11.548, -7.833], [1.53, 7.991, -7.282], [3.07, 5.324, -7.282], [1.551, 2.666, -7.247], [-1.532, 8.005, -7.247], [0.015, 5.339, -7.245], [-3.082, 10.656, -7.233], [4.609, 2.667, -7.227], [-0.002, 10.653, -7.228], [-4.615, 7.989, -5.341], [-3.079, 10.657, -5.342], [-3.081, 5.324, -5.364], [-1.534, 7.999, -5.35], [-1.544, 2.664, -5.364], [0.01, 5.335, -5.352], [-0.004, 0.003, -5.34], [1.545, 2.666, -5.35], [-1.538, 11.546, -4.717], [1.537, 0.89, -4.718], [0.003, 8.879, -4.72], [-3.076, 8.88, -4.718], [1.542, 6.219, -4.724], [-1.539, 6.216, -4.733], [3.076, 3.558, -4.72], [-0.001, 3.553, -4.733], [-1.538, 11.546, -2.831], [1.538, 0.888, -2.831], [0.0, 8.882, -2.831], [-3.077, 8.882, -2.831], [1.538, 6.217, -2.831], [-1.538, 6.217, -2.831], [3.077, 3.553, -2.831], [0.0, 3.553, -2.831], [-3.077, 12.434, -2.204], [0.0, 1.776, -2.204], [-1.538, 9.77, -2.204], [-4.615, 9.77, -2.204], [0.0, 7.105, -2.204], [-3.077, 7.105, -2.204], [1.538, 4.441, -2.204], [-1.538, 4.441, -2.204], [-3.077, 12.434, -0.317], [0.0, 1.776, -0.317], [-1.538, 9.77, -0.317], [-4.615, 9.77, -0.317], [0.0, 7.105, -0.317], [-3.077, 7.105, -0.317], [1.538, 4.441, -0.317], [-1.538, 4.441, -0.317], [-4.615, 7.993, 0.307], [-3.077, 10.658, 0.307], [-3.077, 5.329, 0.307], [-1.538, 7.993, 0.307], [-1.538, 2.664, 0.307], [0.0, 5.329, 0.307], [0.0, 0.0, 0.307], [1.538, 2.664, 0.307], [-4.615, 7.993, 2.2], [-3.077, 10.658, 2.2], [-3.077, 5.329, 2.2], [-1.538, 7.993, 2.2], [-1.538, 2.664, 2.2], [0.0, 5.329, 2.2], [0.0, 0.0, 2.2], [1.538, 2.664, 2.2], [-3.077, 12.434, 2.831], [0.0, 1.776, 2.831], [-1.538, 9.77, 2.831], [-4.615, 9.77, 2.831], [0.0, 7.105, 2.831], [-3.077, 7.105, 2.831], [1.538, 4.441, 2.831], [-1.538, 4.441, 2.831], [-3.076, 12.438, 4.722], [0.002, 1.777, 4.725], [-1.54, 9.771, 4.718], [-4.613, 9.773, 4.721], [0.0, 7.102, 4.718], [-3.074, 7.106, 4.718], [1.542, 4.439, 4.722], [-1.535, 4.44, 4.721], [-1.538, 11.55, 5.338], [1.541, 0.893, 5.347], [0.001, 8.881, 5.328], [-3.078, 8.882, 5.341], [1.542, 6.215, 5.338], [-1.538, 6.214, 5.341], [3.078, 3.553, 5.359], [0.007, 3.552, 5.347], [-0.019, 8.87, 7.208], [1.541, 6.211, 7.224], [-1.542, 11.55, 7.223], [0.014, 3.555, 7.239], [1.548, 0.896, 7.239], [-1.535, 6.218, 7.233], [-3.074, 8.882, 7.233], [3.089, 3.559, 7.261], [-0.015, 10.646, 7.826], [1.522, 7.985, 7.826], [-1.539, 7.992, 7.84], [-3.073, 10.665, 7.845], [0.009, 5.327, 7.845], [-6.129, 10.661, 7.86], [-1.522, 2.682, 7.86], [1.544, 2.666, 7.889], [-0.021, 10.611, 9.705], [1.489, 7.996, 9.705], [-3.061, 10.628, 9.744], [-0.016, 5.356, 9.744], [-1.575, 7.971, 9.759], [-1.534, 2.69, 9.76], [-6.128, 10.645, 9.761], [1.598, 2.697, 9.808], [-1.569, 6.207, 10.302], [-3.1, 8.857, 10.302], [3.131, 3.583, 10.363], [1.54, 6.196, 10.403], [-1.555, 11.554, 10.405], [-0.026, 8.864, 10.418], [-4.557, 11.541, 10.471], [0.026, 3.603, 10.472], [-2.965, 11.875, 12.14], [1.127, 4.802, 12.134], [-0.079, 1.725, 12.321], [-0.766, 8.431, 12.352], [-4.357, 8.888, 12.404], [-2.164, 5.095, 12.402], [2.258, 3.079, 14.038], [0.101, 6.564, 14.047], [-1.953, 10.116, 14.05], [-2.054, 7.688, 14.771], [0.058, 4.162, 14.84], [-4.053, 11.287, 14.83], [0.266, 9.029, 14.872], [2.339, 5.477, 14.896], [-1.776, 12.603, 14.895], [-0.068, 1.731, 15.555], [-4.183, 8.834, 15.585], [-2.128, 5.274, 15.588], [2.232, 3.059, 17.244], [0.182, 6.605, 17.217], [-1.878, 10.166, 17.217], [-5.221, 10.608, 17.27], [-1.099, 3.493, 17.27], [-3.179, 7.041, 17.247], [-0.08, 1.725, 18.91], [-2.128, 5.278, 18.879], [-4.182, 8.829, 18.886], [-1.744, 12.604, 19.644], [2.35, 5.498, 19.634], [0.299, 9.046, 19.624], [-4.051, 11.271, 19.639], [0.045, 4.164, 19.642], [-2.004, 7.72, 19.615], [2.226, 3.056, 20.406], [0.165, 6.607, 20.383], [-1.873, 10.156, 20.381], [-0.081, 1.736, 22.071], [-2.156, 5.269, 22.033], [-4.169, 8.816, 22.05], [-2.865, 11.951, 22.022], [1.194, 4.829, 22.026], [-0.849, 8.39, 22.023]]}}, {"contact_face": "(0001)", "contact_strains_percent": [-1.8, -1.8], "area_angstrom2": 24.6, "formula": "C27La4Si27Zn17", "electron_barrier_eV": 2.36, "hole_barrier_eV": 0.55, "interface_energy_J_per_m2": 1.75, "rough_electron_barrier_at_the_opposite_face_eV": 0.73, "k_mesh": [6, 6, 1], "largest_force_eV_per_angstrom": 0.067, "relaxation_settled": true, "thickest_mixed_layer_angstrom": 0.0, "contact_atoms": 21, "contact_atoms_over_3.6_angstrom_from_the_semiconductors": 15, "structure_from_the_learned_potential": {"lattice_angstrom": [[4.615, 2.664, 0.0], [-4.615, 2.664, 0.0], [2.541, 0.336, 37.942]], "species": ["Zn", "Zn", "Zn", "La", "Zn", "Zn", "Si", "Si", "Si", "C", "C", "C", "Si", "Si", "Si", "C", "C", "C", "Si", "Si", "Si", "C", "C", "C", "Si", "Si", "Si", "C", "C", "C", "Si", "Si", "Si", "C", "C", "C", "Si", "Si", "Si", "C", "C", "C", "Si", "Si", "Si", "C", "C", "C", "Si", "Si", "Si", "C", "C", "C", "Si", "Si", "Si", "C", "C", "C", "Zn", "Zn", "La", "Zn", "Zn", "Zn", "La", "Zn", "Zn", "Zn", "Zn", "Zn", "La", "Zn", "Zn"], "cartesian_positions_angstrom": [[-0.245, 1.923, -14.914], [-0.227, 4.567, -14.901], [2.091, 3.251, -14.901], [-2.594, 3.276, -12.974], [0.62, 3.346, -12.64], [3.574, 3.118, -12.636], [-0.033, 1.795, -10.433], [1.523, 4.376, -10.386], [3.127, 1.824, -10.386], [-3.075, 3.554, -9.872], [-0.012, 3.544, -9.716], [-1.536, 0.906, -9.715], [-3.076, 3.554, -7.907], [-0.003, 3.549, -7.845], [-1.536, 0.896, -7.844], [-4.605, 2.67, -7.258], [1.54, 2.656, -7.258], [-1.55, 2.673, -7.248], [-1.543, 2.67, -5.347], [0.005, 0.004, -5.351], [1.54, 2.659, -5.351], [1.538, 0.889, -4.717], [-1.538, 0.889, -4.727], [0.002, 3.554, -4.726], [1.538, 0.888, -2.831], [-1.538, 0.888, -2.831], [0.0, 3.553, -2.831], [0.0, 1.776, -2.204], [1.538, 4.441, -2.204], [-1.538, 4.441, -2.204], [0.0, 1.776, -0.317], [1.538, 4.441, -0.317], [-1.538, 4.441, -0.317], [-1.538, 2.664, 0.307], [0.0, 0.0, 0.307], [1.538, 2.664, 0.307], [-1.538, 2.664, 2.2], [0.0, 0.0, 2.2], [1.538, 2.664, 2.2], [0.0, 1.776, 2.831], [1.538, 4.441, 2.831], [-1.538, 4.441, 2.831], [0.0, 1.776, 4.727], [1.536, 4.437, 4.727], [-1.536, 4.437, 4.727], [1.539, 0.886, 5.341], [-1.539, 0.886, 5.34], [0.0, 3.549, 5.358], [-3.077, 3.548, 7.237], [-1.54, 0.884, 7.236], [-0.001, 3.548, 7.271], [1.552, 2.651, 7.855], [-1.553, 2.652, 7.855], [-0.001, 0.013, 7.854], [-0.0, 0.005, 9.77], [1.546, 2.655, 9.772], [-1.546, 2.655, 9.772], [-0.001, 3.547, 10.242], [1.538, 0.883, 10.397], [-1.539, 0.883, 10.398], [1.544, 0.914, 12.436], [-1.528, 0.916, 12.438], [0.011, 3.587, 12.64], [0.007, 0.918, 14.508], [-2.296, 2.252, 14.508], [2.311, 2.25, 14.509], [0.006, 3.582, 16.656], [1.543, 0.915, 16.617], [-1.534, 0.917, 16.617], [0.006, 0.916, 18.753], [2.312, 2.25, 18.758], [-2.301, 2.25, 18.753], [0.007, 3.58, 20.881], [1.542, 0.906, 20.88], [-1.529, 0.921, 20.88]]}, "structure_relaxed_in_r2scan": {"lattice_angstrom": [[4.615, 2.664, 0.0], [-4.615, 2.664, 0.0], [2.499, 0.332, 37.943]], "species": ["Zn", "Zn", "Zn", "La", "Zn", "Zn", "Si", "Si", "Si", "C", "C", "C", "Si", "Si", "Si", "C", "C", "C", "Si", "Si", "Si", "C", "C", "C", "Si", "Si", "Si", "C", "C", "C", "Si", "Si", "Si", "C", "C", "C", "Si", "Si", "Si", "C", "C", "C", "Si", "Si", "Si", "C", "C", "C", "Si", "Si", "Si", "C", "C", "C", "Si", "Si", "Si", "C", "C", "C", "Zn", "Zn", "La", "Zn", "Zn", "Zn", "La", "Zn", "Zn", "Zn", "Zn", "Zn", "La", "Zn", "Zn"], "cartesian_positions_angstrom": [[-0.204, 1.918, -14.94], [-0.208, 4.561, -14.916], [2.121, 3.258, -14.922], [-2.56, 3.269, -12.962], [0.663, 3.356, -12.671], [3.592, 3.102, -12.658], [-0.041, 1.795, -10.425], [1.501, 4.382, -10.392], [3.107, 1.83, -10.393], [-3.086, 3.554, -9.858], [-0.028, 3.548, -9.721], [-1.554, 0.907, -9.722], [-3.078, 3.552, -7.902], [-0.011, 3.549, -7.849], [-1.543, 0.894, -7.849], [-4.611, 2.669, -7.256], [1.534, 2.657, -7.256], [-1.553, 2.67, -7.244], [-1.548, 2.668, -5.347], [0.002, 0.003, -5.351], [1.535, 2.66, -5.351], [1.534, 0.89, -4.721], [-1.541, 0.888, -4.73], [-0.003, 3.553, -4.73], [1.538, 0.888, -2.831], [-1.538, 0.888, -2.831], [0.0, 3.553, -2.831], [0.0, 1.776, -2.204], [1.538, 4.441, -2.204], [-1.538, 4.441, -2.204], [0.0, 1.776, -0.317], [1.538, 4.441, -0.317], [-1.538, 4.441, -0.317], [-1.538, 2.664, 0.307], [0.0, 0.0, 0.307], [1.538, 2.664, 0.307], [-1.538, 2.664, 2.2], [0.0, 0.0, 2.2], [1.538, 2.664, 2.2], [0.0, 1.776, 2.831], [1.538, 4.441, 2.831], [-1.538, 4.441, 2.831], [-0.001, 1.779, 4.725], [1.537, 4.442, 4.725], [-1.538, 4.442, 4.725], [1.537, 0.891, 5.34], [-1.539, 0.89, 5.34], [-0.0, 3.555, 5.353], [-3.078, 3.557, 7.232], [-1.539, 0.893, 7.232], [-0.002, 3.558, 7.256], [1.548, 2.663, 7.854], [-1.551, 2.663, 7.856], [-0.001, 0.019, 7.855], [-0.003, 0.013, 9.763], [1.54, 2.67, 9.762], [-1.544, 2.67, 9.764], [-0.002, 3.562, 10.275], [1.536, 0.897, 10.401], [-1.542, 0.897, 10.4], [1.555, 0.89, 12.42], [-1.52, 0.897, 12.419], [0.021, 3.557, 12.633], [0.012, 0.9, 14.53], [-2.293, 2.237, 14.531], [2.326, 2.233, 14.537], [0.012, 3.572, 16.652], [1.541, 0.904, 16.633], [-1.515, 0.909, 16.632], [0.008, 0.911, 18.75], [2.317, 2.243, 18.755], [-2.294, 2.245, 18.755], [0.011, 3.572, 20.89], [1.53, 0.902, 20.864], [-1.522, 0.917, 20.865]]}}], "notes_on_the_results": {"notes": ["the search could add or remove atoms at the chemical potentials given, as if from a reservoir, and the interface energy includes what that gained; had the two crystals been their only source, with pure elements left over, the same cells would give 1.94 J/m², or less if those elements reacted in turn"]}, "run_times": ["structure search with the learned potential PET-MAD, 2 runs (75 to 204 atoms): 521 to 1,121 s each on 16 vCPUs (AMD EPYC).", "r²SCAN relaxation in our DFT code, 2 runs (75 to 204 atoms): 105 to 394 s each on 16 vCPUs (Intel Xeon).", "r²SCAN single point in our DFT code (204 atoms): 1,080 s on 16 vCPUs (Intel Xeon).", "r²SCAN single point in our DFT code (75 atoms): 92 s on 16 vCPUs (Intel Xeon)."]}